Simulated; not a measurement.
{"formula": "Hf3ZrPt2", "space_group": "P4mm", "property": "optical response and colour of a metal", "method": {"name": "r²SCAN", "program": "dft", "known_error": "In our tests on 21 metals, its reflectance near 633 nm missed the measured one by 4 percentage points in the median, but by 19 to 28 in copper, TiN and AuAl₂, and in an earlier test by 38 in VN."}, "notes": ["The spectrum is that of independent particles, without local fields or spin–orbit coupling. The free electrons' damping isn't calculated, but taken as 0.1 eV. The transitions between bands are smeared by 0.1 eV, and their lifetimes, which would smooth peaks and dips, are left out.", "A reflectance is a flat surface's at normal incidence, and the colour is that of its mirror reflection in daylight. They and ε are means over polarisations. The film is free-standing and has that mean ε, and the sunlight is AM1.5G. The sphere is far smaller than the wavelength, and a value for a range is a mean over photon energy. The dip is the lowest clear local minimum from 390 to 750 nm, and its place is only rough.", "The lowest plasmon is taken as the first energy at which ε₁ rises through zero with an ε₂ under 2, or under 5 if that zero is sharp. The strongest peak of energy loss can lie far higher. Over 8 eV ε₁ often grazes zero, so the plasmon can be many eV wide, and another zero could have counted. Its energy hasn't been tested against measurement."], "values": {"unscreened_plasma_energy_of_free_electrons_eV": 5.0, "least_unscreened_plasma_energy_over_polarisations_eV": 4.51, "polarisation_of_plasmon_and_onset": "across c", "lowest_plasmon_eV": 12.91, "interband_onset_eV": null, "reflectance_percent": {"450 nm": 54, "550 nm": 60, "633 nm": 59, "650 nm": 58}, "permittivity_at_633_nm": {"ε1": 0.88, "ε2": 30}, "dip_in_reflectance": {"wavelength_nm": 480, "reflectance_percent": 51}, "interband_ε2": {"0.5 eV": 35, "0.75 eV": 34, "1 eV": 29, "1.25 eV": 27, "1.5 eV": 26, "2 eV": 30, "3 eV": 16, "5 eV": 12}, "colour_CIELAB": {"L*": 81, "a*": 0, "b*": 5, "C*": 5}, "sunlight_absorbed_by_an_opaque_piece_percent": 40, "daylight_through_a_10_nm_film_percent": 19, "width_of_hyperbolic_range_eV": 0.0, "absorption_of_a_small_sphere_in_water_um2_per_um3": {"400 to 700 nm": 14, "700 to 1350 nm": 5.0}, "mean_interband_ε2_from_800_to_2500_nm": 30}, "structure": {"cell": {"a": 3.323, "c": 10.551}, "sites": [["Hf", "1a", 0, 0, 0], ["Hf", "1a", 0, 0, 0.3111], ["Hf", "1b", 0.5, 0.5, 0.4959], ["Zr", "1b", 0.5, 0.5, 0.8115], ["Pt", "1a", 0, 0, 0.649], ["Pt", "1b", 0.5, 0.5, 0.1538]], "relaxed_in": "r²SCAN", "starting_structure": "a calculated one from the Open Quantum Materials Database"}, "ground_state": {"method": "r²SCAN", "program": "dft", "energy_above_hull_meV_per_atom": 47, "magnetic_order": "none"}, "notes_on_the_results": {"notes": ["The free electrons' plasma energy is 5.00 eV (5.2 across c and 4.5 along c). The plasmon is given for light polarised across c, where the crystal conducts best. That polarisation's ε₁ first rises through zero at 1.02 eV, but with an ε₂ of 30 that is too damped to count as a plasmon. The lowest zero that is sharp, or has little loss, is the plasmon at 12.91 eV.", "Up to 8 eV, the mean ε₂ of the transitions between bands has a local peak of 14 at 5.2 eV. For light polarised across c, the ε₂ of the transitions between bands is already over 1 at 0.3 eV, the lowest energy that is looked at, so no onset is given. A clear window, in which it stays under 1 just above the plasmon, is looked for only where the plasmon lies under 5 eV.", "At 633 nm, by axis, ε is 2.1 + 35i across c and −1.5 + 20i along c. Depending on the polarisation, it reflects 62% across c and 55% along c, a contrast of 7 points.", "Between 0.5 and 5 eV, a small sphere of it in water absorbs with its most prominent peak at 3.88 eV, where its cross-section for each volume is 56 μm² per μm³ and ε is −2.4 + 6.4i for the polarisation that absorbs most. The sphere's plasmon needs ε₁ near −3.5 and a small ε₂.", "From 1.03 eV to 1.71 eV, ε₁ is negative for one polarisation and positive for another, and that is the widest of several such stretches. But to count as hyperbolic it has to be larger in size than ε₂ in both, and no such range is 0.05 eV wide. Within that stretch it comes nearest at 1.36 eV, where ε is 6.9 + 30i across c and −11 + 22i along c.", "The remaining notes are on the crystal's structure and ground state.", "Another structure of this formula, one from Alexandria in space group Pmc2_1, lies 35 meV per atom below the crystal."]}, "run_times": {"this_property": ["r²SCAN single point with independent-particle optics (6 atoms, 486 k-points, 130 bands, k·p interpolation between the k-points): 3.1 min on 4 vCPUs (Intel Xeon)."]}}